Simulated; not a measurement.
{"formula": "WRhB", "space_group": "Cmcm", "property": "orbital make-up of the electronic states", "method": {"name": "r²SCAN, with Löwdin's projections of the states", "program": "our DFT code", "known_error": "In our tests on 61 crystals, our DFT code and VASP agreed within 0.05 eV on a centre and 1 point on a share nine times in ten, but another choice of orbitals often changes a share by 10 to 60% of itself, and typically moves a centre by 0.1 eV, or by 0.3 for an early metal's d and 0.7 for a metal's p."}, "notes": ["Our DFT code projects the states on free atoms' orbitals, made orthogonal by Löwdin's method, and our own script averages over energy, so counts and shares are approximate.", "A shell's centre is the mean energy of the middle 80% of its filled states, over all its element's atoms, and its marks are the means around their 10% and 90% points. Its count includes its share of the bonds, so a formally empty shell has one too.", "Energies are from the Fermi level, and states are counted down to −12 eV, or −17 for W 5d and B 2p. A shell may have gaps between its marks, so its centre is a mean and needn't be a level. Weight in a distant band can pull a mark far out, and the centre too.", "Densities of states are of both spins, and are converged to about 5%, except beside narrow peaks and in dips. Those at the Fermi level are averaged over about 0.1 eV, so beside a steep edge they take in its tail.", "The rest of the states lies in shells that aren't named, such as most elements' outer s, or in no orbital, as between the atoms. Most metals' empty p shells aren't projected on, so their neighbours' counts and shares take in part of that weight.", "These states are calculated without spin–orbit coupling, which would split W 5d."], "caution": "The crystal's structure or ground state is in some doubt; see the notes after the results.", "values": {"filled_shells": {"W 5d": {"electrons_per_atom": 4.8, "centre_eV": -3.82, "lower_mark_eV": -7.6, "upper_mark_eV": -0.8}, "Rh 4d": {"electrons_per_atom": 8.2, "centre_eV": -3.14, "lower_mark_eV": -5.5, "upper_mark_eV": -0.8}, "B 2p": {"electrons_per_atom": 2.6, "centre_eV": -5.91, "lower_mark_eV": -10.2, "upper_mark_eV": -2.3}}, "states_at_the_fermi_level_per_eV_per_atom": 0.56, "mean_states_per_eV_per_atom_in_ranges_from_the_fermi_level": {"−1.5 to 0 eV": 0.72, "−0.3 to 0 eV": 0.61, "0 to 0.3 eV": 0.5, "0 to 1.5 eV": 0.51}, "shares_at_the_fermi_level_percent": {"Rh 4d": 50, "W 5d": 40, "B 2p": 5, "the rest": 5}, "states_at_the_fermi_level_per_eV_per_atom_of_its_element": {"W 5d": 0.67, "Rh 4d": 0.85, "B 2p": 0.077}}, "structure": {"cell": {"a": 3.476, "b": 13.568, "c": 2.944}, "sites": [["W", "4c", 0, 0.0893, 0.25], ["Rh", "4c", 0, 0.3043, 0.25], ["B", "4c", 0, 0.4657, 0.25]], "relaxed_in": "r²SCAN", "starting_structure": "a calculated one from the Alexandria database"}, "ground_state": {"method": "r²SCAN", "program": "our DFT code", "energy_above_hull_meV_per_atom": 90, "magnetic_order": "none"}, "notes_on_the_results": {"notes": ["Within 1.5 eV of the Fermi level the density of states, per eV and atom and averaged over about 0.1 eV, is highest (1.08) at −1.30 eV. Within 1.5 eV of the Fermi level it is lowest (0.45) at +1.15 eV.", "The remaining notes are on the crystal's structure and ground state.", "Another structure of this formula, one built by analogy with a form of WCoB, in space group Pnma, lies 9 meV per atom below the crystal."]}, "run_times": {"this_property": ["Our DFT code, r²SCAN single point with density of states (6 atoms, 1,452 k-points, 8,800-point k-mesh for the density of states): 19 s on 16 vCPUs (AMD EPYC)."]}}